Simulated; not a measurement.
{"material": "amorphous Ti₅₀Nb₃₂La₁₈ oxide", "nominal_atomic_percent": {"La": 5.86, "Nb": 10.42, "O": 67.43, "Ti": 16.29}, "how_its_cells_were_made": "The learned potential PET-MAD-S 1.6 cooled 6 melts of about 98 atoms (starting temperature 3200 to 3900 K) at 71 to 260 K/ps, with its pressure corrected to DFT's, to 45% of their starting temperature, and then to 300 K in a few ps. VASP, in r²SCAN+rVV10 without spin, then relaxed each glass's atoms and volume at 0 K. Springs kept the hot anions from pairing. So fast a quench leaves more disorder than a real glass has, and the composition may really crystallise or unmix.", "cell": "Number 2 of 6. One cell's values scatter about the glass's.", "atoms_in_the_cell": {"La": 6, "Nb": 10, "O": 66, "Ti": 16}, "structure": {"method": "A learned potential's quench, last relaxed in r²SCAN+rVV10 by our DFT code.", "cubic_cell_side_angstrom": 11.039, "positions_angstrom": {"La": [[5.29, 6.0, 9.81], [2.33, 3.33, 9.91], [9.07, 0.43, 7.43], [7.88, 8.33, 0.9], [5.7, 8.54, 6.1], [1.79, 7.34, 0.5]], "Nb": [[5.77, 0.24, 8.4], [6.03, 10.72, 3.24], [4.62, 3.19, 7.36], [4.14, 5.43, 4.57], [8.22, 7.31, 8.63], [7.55, 5.54, 3.29], [6.84, 2.47, 5.11], [1.1, 4.07, 2.8], [0.86, 9.54, 5.54], [3.22, 9.34, 3.57]], "O": [[6.47, 7.27, 8.05], [5.64, 6.36, 5.14], [4.5, 1.8, 8.69], [3.78, 4.72, 8.22], [3.6, 7.58, 7.8], [6.13, 1.84, 6.8], [5.64, 10.11, 9.82], [0.09, 7.72, 5.03], [8.59, 3.63, 10.55], [2.35, 0.08, 8.92], [7.09, 10.05, 4.65], [4.37, 10.21, 7.4], [10.57, 10.89, 9.07], [11.02, 7.82, 9.72], [6.98, 10.33, 7.36], [0.72, 6.57, 7.35], [2.08, 4.29, 1.1], [3.9, 6.18, 0.89], [3.18, 4.12, 3.33], [5.59, 7.82, 0.44], [8.94, 7.81, 6.86], [11.01, 2.07, 6.78], [5.17, 8.81, 3.63], [6.02, 10.06, 1.48], [10.18, 10.28, 5.63], [6.2, 4.03, 8.59], [11.01, 7.9, 1.78], [4.04, 11.01, 3.53], [10.54, 3.6, 1.87], [10.65, 5.5, 10.93], [6.82, 7.25, 2.69], [3.51, 8.66, 1.68], [5.06, 3.73, 5.57], [4.52, 3.79, 0.04], [10.35, 4.73, 5.9], [1.3, 9.54, 3.41], [2.86, 2.65, 6.78], [2.84, 5.54, 5.88], [1.06, 2.83, 4.22], [0.61, 5.75, 3.25], [8.68, 2.9, 7.72], [7.75, 4.26, 1.98], [3.18, 8.9, 10.06], [9.5, 10.03, 0.68], [9.07, 6.26, 2.04], [8.96, 6.41, 4.49], [10.42, 0.31, 3.03], [7.51, 4.16, 4.68], [1.41, 1.66, 0.02], [9.4, 9.03, 3.2], [8.59, 8.93, 9.52], [1.29, 9.24, 7.31], [8.39, 1.36, 5.16], [0.46, 4.09, 8.62], [0.91, 9.82, 0.4], [3.68, 0.11, 0.54], [2.98, 8.86, 5.33], [3.5, 6.92, 3.48], [2.01, 5.95, 9.54], [5.94, 1.67, 3.76], [9.47, 5.75, 8.19], [7.7, 6.44, 10.26], [1.72, 0.24, 5.44], [7.28, 1.23, 9.25], [7.8, 0.32, 2.66], [5.4, 5.27, 2.75]], "Ti": [[10.37, 9.55, 10.14], [1.49, 1.96, 5.76], [2.54, 6.18, 7.62], [2.91, 9.5, 8.27], [7.59, 3.03, 9.19], [10.15, 6.57, 6.23], [0.08, 5.98, 9.24], [4.98, 7.26, 2.23], [10.29, 3.7, 7.32], [2.07, 0.09, 10.72], [8.91, 10.86, 3.97], [3.98, 4.49, 1.56], [9.35, 4.58, 0.91], [4.6, 9.6, 0.24], [10.27, 7.22, 3.32], [10.79, 9.88, 2.06]]}}, "density": {"method": "The volume that VASP's r²SCAN+rVV10 gave after the learned potential's quench.", "known_error": "It was 4% from the measured density (root mean square) in 45 oxide glasses and dense films.", "g_per_cm3": 4.42}, "thermal_conductivity": {"method": "Calculated by the harmonic theory of Allen and Feldman, in r²SCAN+rVV10 without spin, by our plane-wave PAW DFT code. That relaxed the cell's atoms again at its volume, to 0.003 eV/Å, and found its force constants by perturbation theory, at 500 eV and Γ. They were interpolated to 4×4×4 wavevectors, with the long-ranged forces of the Born charges. A mode's diffusivity sums its couplings to the others by the heat flux, and we gave that sum's delta function a Gaussian's standard deviation of 1.2 meV, which is four spacings of the lower half of the modes. The modes have Bose–Einstein statistics, and the structure is frozen at every temperature. Anharmonicity, the long free paths of sound waves, any electrons' heat and a film's interfaces are left out.", "known_error": "It usually reads low, and it failed its check on films. For about 55 bulk oxide glasses at room temperature, it gave a median 0.8 of the measured value, and 0.65 to 1.1 for eight in ten. About a quarter of those were measured as diffusivities, which we multiplied by our own heat capacities. For 19 oxide and nitride films the median was 0.8 too, but that range was 0.5 to 1.6, and it predicted the changes between one laboratory's films no better than assuming none. In–Zn and In–Ga–Zn oxides read 0.45 to 0.75, and no oxide of Hf or Zr could be checked. Other temperatures are nearly unchecked, and the cold values can be much lower still, as Si₃N₄'s was at 100 K.", "at_300_k_w_per_m_k": 0.781, "along_x_y_and_z_at_300_k_w_per_m_k": [0.83, 0.675, 0.838], "by_temperature_w_per_m_k": {"100 K": 0.385, "150 K": 0.535, "200 K": 0.644, "250 K": 0.723, "300 K": 0.781, "400 K": 0.855, "500 K": 0.897, "600 K": 0.923}}, "dielectric_response": {"method": "Perturbation theory in r²SCAN+rVV10 by our DFT code, on a shifted 2×2×2 mesh, with the ions' part from the harmonic modes at Γ. One soft mode can dominate that part in a cell.", "known_error": "These weren't themselves checked against measurements. In 356 oxide cells both constants were a median 2% above those of a method in VASP, whose static constant erred by about 25% against measured oxides. That one was 1.6 to 1.8 times too high for five of nine films with much La or Zr, and only 0.4 to 0.6 of the four highest measured constants, those of Nb₂O₅, SrTa₂O₆, LaLuO₃ and a bismuth borate.", "electronic_dielectric_constant": 4.58, "static_dielectric_constant": 22.2, "mean_born_charges_e": {"La": 4.37, "Nb": 6.02, "O": -2.5, "Ti": 4.89}}, "notes_on_the_results": {"remarks": ["1 of the 6 melts showed Bragg peaks at first, and ended amorphous only when cooled again, faster."]}, "run_times": ["r²SCAN+rVV10 relaxation, perturbation theory with a field and Allen–Feldman sums in our DFT code (98 atoms): 677 s on 16 vCPUs (AMD EPYC)."]}